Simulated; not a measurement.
{"formula": "CuTi2(PO4)3", "space_group": "R-3c", "property": "core-level binding energy in X-ray photoemission", "of": {"line": "Cu 2p3/2"}, "method": {"name": "HSE06 without the valence electrons' spin–orbit coupling, with a core electron taken out of one atom in a supercell of 36 atoms, and the valence electrons relaxed (ΔSCF)", "program": "dft", "known_error": "In our tests without moments, this calculation in HSE06 put 15 measured lines of elements past Ti too low by 0.4 to 2.8 eV, so only differences between one element's crystals should be set against measurements."}, "notes": ["The hole leaves the supercell charged. The DFT code adds 0.59 eV for its periodic images, with the electrons' permittivity of 4.1 to 5.9 that it gives in r²SCAN.", "Counted from the valence band's top, an energy tells as much of that top as of the atom's charge, and a spectrum that is counted from the Fermi level would lie higher.", "The energies are the calculation's own, with no measured line to set their scale. In the supercell, the DFT code's search for a lower state of the electrons was off. Satellites, vibrations and surfaces are left out.", "The remaining notes are on the crystal's structure and ground state.", "r²SCAN binds monovalent Cu in oxides too weakly against divalent Cu and the metal, by about 0.1 eV for each Cu atom in our test against measurement. So it makes Cu₂O unstable against CuO and Cu, though the real one is stable.", "r²SCAN puts Cu's and Ag's filled d levels too high, so such a compound's gap is typically 0.8 to 1.5 eV too narrow, and can close."], "values": {"binding_energy_from_the_valence_band_top_eV": 928.51, "counted_from": "the valence band's top"}, "structure": {"cell": {"a": 8.572, "c": 20.879}, "sites": [["Cu", "6b", 0, 0, 0], ["Ti", "12c", 0, 0, 0.1407], ["P", "18e", 0.2891, 0, 0.25], ["O", "36f", 0.0026, 0.1885, 0.19], ["O", "36f", 0.024, 0.1892, 0.9194]], "relaxed_in": "r²SCAN", "starting_structure": "a calculated one from the Materials Project"}, "ground_state": {"method": "r²SCAN", "program": "dft", "energy_above_hull_meV_per_atom": 13, "magnetic_order": "none"}, "notes_on_the_results": {"notes": ["The same calculation in plain r²SCAN gives 934.77 eV. Part of that difference is the core's own, and alike in all of the element's crystals."]}, "run_times": {"this_property": ["HSE06 single point (36 atoms, 16 k-points): 21 s on 16 vCPUs (AMD EPYC).", "r²SCAN DFPT permittivity and Born charges with their ground state (36 atoms, 4×4×4 k-mesh, further k-points of its own for the field's response): 53 s on 16 vCPUs (AMD EPYC).", "pydefect, image-charge correction: 1 s on 4 vCPUs (Intel Xeon).", "HSE06 ΔSCF core-level binding energy from a ground state and a spin-polarised core-hole run (36 atoms, 16 k-points): 5.6 min on 16 vCPUs (Intel Xeon).", "r²SCAN single point (36 atoms, 16 k-points): 7 s on 4 vCPUs (Intel Xeon).", "r²SCAN ΔSCF core-level binding energy from a ground state and a spin-polarised core-hole run (36 atoms, 16 k-points): 20 s on 16 vCPUs (AMD EPYC).", "Together these used 1.9 vCPU-hours."]}}